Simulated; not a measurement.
{"material": "P6₃/mmc Ti(0001) on R-3c LaCuO₃(11-20)", "family": "joints between two conductors", "design": {"substrate": "LaCuO3", "film": "Ti", "fit": 1}, "method": "One abrupt interface between two stoichiometric slabs in vacuum, at 0 K, with the film strained to the substrate. Indices are on the axes of each space group's standard setting. Each crystal was relaxed beforehand in r²SCAN+rVV10 in VASP. The learned potential PET-MAD ranked its faces and endings, and with D3 chose the arrangement, and but for magnetic metals and some other magnets set the film's thinning and inner displacements and each slab's far face, which DFT holds as they are. r²SCAN+rVV10 in our DFT code (PAW, 480 eV, dipole correction) relaxed up to 6 Å on each side of the interface, and the same atoms of each slab alone, for up to three pairs of endings. The values are those of the pair with the highest work of separation less the cost of its two cuts, which is the potential's less what the bare slabs gain in DFT.", "check_against_measurements": {"summary": "The works were compared with published values for 30 pairs. The 6 pairs of solid elements, whose values rest on estimated surface energies, were 0.27 J/m² off (root mean square), but the 24 of a metal on a carbide, nitride or boride, mostly measured as liquid drops and then raised by 28% (the median by which the solid metals' calculated surface energies exceed their liquids' measured surface tensions), were 1.3 J/m² too high on average, and their differences hardly beat predicting none (1.15 against 1.26 J/m²). The work functions of 41 faces, nearly all of elements, were 0.31 eV off, and 0.11 eV too low on average. Works between other compounds, and the distance, are unchecked. About a fifth of the library was added after this comparison: most of its magnets, ordered alloys and semimetals, every crystal of over 24 atoms, and those with Pr, Nd or a noble gas.", "properties": {"work of separation": {"bar": "missed, with an error in a change of 1.18 J/m², against a bar of 0.45 and 1.44 for predicting no change", "least_change_taken_as_resolved": "1.45 J/m²"}, "contact potential": {"bar": "missed, with an error in a change of 0.41 eV, against a bar of 0.30 and 0.82 for predicting no change", "least_change_taken_as_resolved": "0.45 eV"}}}, "warnings": ["Nothing tests how far the two crystals would react in time, or whether this interface could be grown. Other faces, endings or oxygen contents can give very different values."], "caution": "Some of these results are doubtful; see the notes after them.", "substrate": {"formula": "LaCuO3", "space_group": "R-3c", "lattice_lengths_A": [5.47, 5.47, 13.144], "face": "(11-20)", "cells_in_the_ending": 1, "outer_planes_before_relaxing": "O₂, La₂Cu₂O at 1.4 Å, O at 1.8 Å, O₄ at 2.9 Å (the cut goes through a plane of O₄, and leaves it partly filled, with O₂)", "on_the_relaxed_bare_face": "each element's outermost atom lies at a depth of 0.0 Å for O, 1.0 Å for Cu and 1.1 Å for La", "bare_work_function_eV": 6.01}, "film": {"formula": "Ti", "space_group": "P6_3/mmc", "lattice_lengths_A": [2.93, 2.93, 4.638], "face": "(0001)", "cells_in_the_ending": 1, "outer_planes_before_relaxing": "Ti, Ti at 2.3 Å", "note": "The lattice lengths are the unstrained crystal's, and the bare levels the strained film's.", "bare_work_function_eV": 4.65}, "fit": "11 cells of Ti(0001) on 2 of LaCuO₃(11-20), with [5-4-10] along [2-201], in 83.0 Å² and 155 atoms; the film is strained by +3.1% and −1.6% in the plane and −0.7% along its normal", "values": {"work_of_separation_J_per_m2": 7.58, "shortest_distance_across_A": 1.92, "contact_potential_eV": -1.37}, "standard_errors": {"work_of_separation_J_per_m2": 0.16, "contact_potential_eV": 0.01, "shortest_distance_across_A": 0.03}, "definitions": {"work_of_separation_J_per_m2": "The energy to part the interface into two relaxed slabs, with the film still strained.", "shortest_distance_across_A": "The shortest distance between an atom of the substrate and one of the film.", "contact_potential_eV": "The film's work function less the substrate's, on the bare faces that join.", "standard_errors": "Rough allowances for tied endings, a field in a slab, charge in r²SCAN's bands or a semimetal's gap on the k-mesh. They aren't statistical, and leave out the method's own error."}, "search": ["the learned potential PET-MAD, with D3's dispersion, relaxed 30 placings of 2 pairs of endings, and has a work of separation of 8.10 J/m² for this one", "LaCuO₃ ends, before relaxing and in one cell of its face, in O₂, La₂Cu₂O at 1.4 Å, O at 1.8 Å, O₄ at 2.9 Å (the cut goes through a plane of O₄, and leaves it partly filled, with O₂)", "Ti ends, before relaxing and in one cell of its face, in Ti, Ti at 2.3 Å"], "other_endings": ["in the same DFT with LaCuO₃ ending in O₂, La₂Cu₂O at 1.2 Å, O at 1.5 Å, O₄ at 2.6 Å (the cut goes through a plane of O₄, and leaves it partly filled, with O₂), which ranks 0.21 J/m² behind: contact potential −1.35 eV and work of separation 7.26 J/m², with a bare work function of 5.99 eV for LaCuO₃ and Ti–O nearest across (its joined cell's furthest atom, of O, moved 2.35 Å; less sure, for a rearranged joined cell and the start of a reaction or of mixing)", "another pair of endings ties with the first, in this ranking or in the potential's alone, so its values could have come first"], "bonding": "shortest distance across 1.92 Å (Ti–O, the film's atom first); contacts within 1.17 times their covalent radii and 0.7 Å of both atoms' shortest: Ti–O 28.9 per nm² at 1.92–2.07 Å", "structure": {"cell_A": [[-0.138, 7.685, 0.0], [-10.802, 0.0, 0.0], [0.0, 0.0, 38.4]], "symbols": "O O O La La Cu Cu O O O O O O La La Cu Cu O O O O O O La La Cu Cu O O O O O O La La Cu Cu O O O O O O La La Cu Cu O O O O O O La La Cu Cu O O O O O O La La Cu Cu O O O O O O La La Cu Cu O O O O O O La La Cu Cu O O O O O O La La Cu Cu O O O Ti Ti Ti Ti Ti Ti Ti Ti Ti Ti Ti Ti Ti Ti Ti Ti Ti Ti Ti Ti Ti Ti Ti Ti Ti Ti Ti Ti Ti Ti Ti Ti Ti Ti Ti Ti Ti Ti Ti Ti Ti Ti Ti Ti Ti Ti Ti Ti Ti Ti Ti Ti Ti Ti Ti", "substrate_atoms": 100, "positions_from_the_learned_potential_A": [[-3.7, 0.03, 7.22], [-3.78, 3.81, 7.27], [-5.63, 5.75, 8.13], [-2.92, 5.77, 8.28], [-2.83, 1.93, 8.28], [-5.44, 7.66, 8.21], [-5.4, 3.85, 8.21], [-5.5, 1.91, 8.4], [-1.5, 3.93, 9.35], [-4.18, 7.49, 9.78], [-1.45, 7.57, 9.49], [-4.22, 3.97, 9.89], [-2.75, 1.9, 10.75], [-5.44, 1.89, 10.94], [-5.55, 5.75, 10.94], [-2.74, 3.82, 10.99], [-2.83, 7.68, 11.02], [-2.71, 5.75, 11.2], [-4.15, 0.18, 12.31], [-1.28, 3.63, 12.18], [-3.99, 3.66, 12.47], [-1.48, 0.18, 12.47], [-5.5, 5.76, 13.45], [-2.8, 5.76, 13.7], [-2.74, 1.92, 13.7], [-5.54, 7.69, 13.7], [-5.47, 3.84, 13.7], [-5.44, 1.92, 13.96], [-1.49, 4.01, 15.02], [-4.18, 7.62, 15.13], [-1.38, 7.46, 15.18], [-4.23, 3.84, 15.23], [-2.55, 1.83, 16.46], [-5.39, 1.87, 16.34], [-5.54, 5.71, 16.15], [-2.77, 3.78, 16.52], [-2.84, 7.58, 16.53], [-3.06, 5.7, 16.58], [-4.15, 7.68, 18.45], [-1.39, 3.91, 18.12], [-4.17, 3.4, 18.23], [-1.45, 7.36, 18.1], [-5.12, 5.55, 21.01], [-3.03, 5.57, 18.92], [-2.53, 1.83, 18.89], [-5.31, 0.78, 19.62], [-5.58, 3.22, 19.57], [-9.02, 2.05, 21.08], [-1.22, 1.37, 21.08], [-2.34, 6.34, 21.15], [-9.1, 0.03, 7.22], [-9.18, 3.81, 7.27], [-0.23, 5.75, 8.13], [-8.33, 5.77, 8.28], [-8.23, 1.93, 8.28], [-10.84, 7.66, 8.21], [-10.8, 3.85, 8.21], [-0.1, 1.91, 8.4], [-6.9, 3.93, 9.35], [-9.58, 7.49, 9.78], [-6.86, 7.57, 9.49], [-9.63, 3.97, 9.89], [-8.16, 1.9, 10.75], [-0.04, 1.89, 10.94], [-0.15, 5.75, 10.94], [-8.15, 3.82, 10.99], [-8.24, 7.68, 11.02], [-8.11, 5.75, 11.2], [-9.55, 0.18, 12.31], [-6.68, 3.63, 12.18], [-9.39, 3.66, 12.47], [-6.88, 0.18, 12.47], [-10.91, 5.76, 13.45], [-8.2, 5.76, 13.7], [-8.14, 1.92, 13.7], [-10.94, 7.69, 13.7], [-10.87, 3.84, 13.7], [-10.84, 1.92, 13.96], [-6.89, 4.05, 14.96], [-9.56, 7.62, 15.07], [-6.81, 7.56, 15.18], [-9.65, 3.95, 15.27], [-8.11, 2.04, 16.36], [-10.8, 1.81, 16.23], [-0.13, 5.72, 16.34], [-8.17, 3.94, 16.49], [-8.08, 0.07, 16.48], [-8.25, 5.83, 16.57], [-9.45, 0.19, 17.98], [-6.74, 4.06, 18.05], [-9.51, 4.1, 18.52], [-6.64, 0.35, 18.09], [-10.05, 6.97, 21.02], [-7.99, 5.96, 18.88], [-8.18, 2.12, 18.78], [-10.87, 7.17, 19.31], [-0.16, 4.19, 19.76], [-3.14, 3.5, 21.04], [-7.27, 7.59, 21.04], [-8.07, 4.88, 21.1], [-9.4, 3.73, 31.18], [-10.67, 2.63, 29.02], [-9.43, 3.69, 26.67], [-10.67, 2.61, 24.34], [-9.35, 3.73, 22.02], [-7.4, 1.63, 31.18], [-8.67, 0.53, 29.02], [-7.43, 1.6, 26.67], [-8.66, 0.56, 24.38], [-7.38, 1.57, 22.08], [-8.47, 6.52, 31.18], [-9.74, 5.42, 29.02], [-8.5, 6.49, 26.67], [-9.79, 5.37, 24.36], [-8.47, 6.52, 22.22], [-4.47, 2.33, 31.18], [-5.74, 1.23, 29.02], [-4.49, 2.29, 26.67], [-5.71, 1.21, 24.29], [-4.44, 2.35, 21.95], [-5.54, 7.22, 31.18], [-6.81, 6.12, 29.02], [-5.56, 7.19, 26.67], [-6.73, 6.1, 24.33], [-5.61, 7.17, 21.98], [-6.47, 4.42, 31.18], [-7.74, 3.33, 29.02], [-6.5, 4.39, 26.67], [-7.74, 3.34, 24.33], [-6.42, 4.44, 22.02], [-1.53, 3.03, 31.18], [-2.8, 1.93, 29.02], [-1.56, 2.99, 26.67], [-2.8, 1.98, 24.34], [-1.53, 3.06, 22.04], [-2.47, 0.23, 31.18], [-3.87, 6.82, 29.02], [-2.49, 0.2, 26.67], [-3.91, 6.83, 24.39], [-2.42, 0.26, 22.21], [-3.54, 5.12, 31.18], [-4.81, 4.02, 29.02], [-3.56, 5.09, 26.67], [-4.83, 3.96, 24.36], [-3.54, 5.13, 22.19], [-10.33, 0.93, 31.18], [-0.94, 7.52, 29.02], [-10.36, 0.9, 26.67], [-0.89, 7.49, 24.34], [-10.32, 0.95, 22.05], [-0.6, 5.82, 31.18], [-1.87, 4.72, 29.02], [-0.63, 5.79, 26.67], [-1.83, 4.74, 24.37], [-0.6, 5.84, 21.9]], "relaxed_positions_A": [[-3.7, 0.03, 7.22], [-3.78, 3.81, 7.27], [-5.63, 5.75, 8.13], [-2.92, 5.77, 8.28], [-2.83, 1.93, 8.28], [-5.44, 7.66, 8.21], [-5.4, 3.85, 8.21], [-5.5, 1.91, 8.4], [-1.5, 3.93, 9.35], [-4.18, 7.49, 9.78], [-1.45, 7.57, 9.49], [-4.22, 3.97, 9.89], [-2.75, 1.9, 10.75], [-5.44, 1.89, 10.94], [-5.55, 5.75, 10.94], [-2.74, 3.82, 10.99], [-2.83, 7.68, 11.02], [-2.71, 5.75, 11.2], [-4.15, 0.18, 12.31], [-1.28, 3.63, 12.18], [-3.99, 3.66, 12.47], [-1.48, 0.18, 12.47], [-5.5, 5.76, 13.45], [-2.8, 5.76, 13.7], [-2.74, 1.92, 13.7], [-5.54, 7.69, 13.7], [-5.47, 3.84, 13.7], [-5.44, 1.92, 13.96], [-1.52, 4.0, 15.06], [-4.18, 7.62, 15.11], [-1.39, 7.45, 15.19], [-4.25, 3.86, 15.19], [-2.52, 1.81, 16.44], [-5.35, 1.82, 16.32], [-5.54, 5.71, 16.19], [-2.78, 3.76, 16.52], [-2.83, 7.57, 16.56], [-3.04, 5.68, 16.59], [-4.12, 7.68, 18.36], [-1.33, 3.85, 18.14], [-4.07, 3.39, 18.12], [-1.42, 7.29, 18.16], [-5.02, 5.53, 21.03], [-2.99, 5.54, 18.94], [-2.48, 1.79, 18.91], [-5.26, 0.81, 19.61], [-5.46, 3.22, 19.55], [-8.88, 2.02, 21.09], [-1.14, 1.29, 21.1], [-2.24, 6.31, 21.19], [-9.1, 0.03, 7.22], [-9.18, 3.81, 7.27], [-0.23, 5.75, 8.13], [-8.33, 5.77, 8.28], [-8.23, 1.93, 8.28], [-10.84, 7.66, 8.21], [-10.8, 3.85, 8.21], [-0.1, 1.91, 8.4], [-6.9, 3.93, 9.35], [-9.58, 7.49, 9.78], [-6.86, 7.57, 9.49], [-9.63, 3.97, 9.89], [-8.16, 1.9, 10.75], [-0.04, 1.89, 10.94], [-0.15, 5.75, 10.94], [-8.15, 3.82, 10.99], [-8.24, 7.68, 11.02], [-8.11, 5.75, 11.2], [-9.55, 0.18, 12.31], [-6.68, 3.63, 12.18], [-9.39, 3.66, 12.47], [-6.88, 0.18, 12.47], [-10.91, 5.76, 13.45], [-8.2, 5.76, 13.7], [-8.14, 1.92, 13.7], [-10.94, 7.69, 13.7], [-10.87, 3.84, 13.7], [-10.84, 1.92, 13.96], [-6.92, 4.06, 15.03], [-9.57, 7.62, 15.04], [-6.81, 7.56, 15.2], [-9.68, 3.96, 15.2], [-8.07, 2.05, 16.36], [-10.78, 1.87, 16.24], [-0.13, 5.72, 16.33], [-8.19, 3.98, 16.51], [-8.08, 0.1, 16.5], [-8.24, 5.88, 16.58], [-9.44, 0.28, 18.0], [-6.62, 4.23, 18.26], [-9.45, 4.04, 18.2], [-6.61, 0.38, 18.16], [-9.91, 6.92, 20.98], [-7.98, 6.03, 18.93], [-8.11, 2.18, 18.79], [-10.83, 7.1, 19.35], [-0.06, 4.2, 19.63], [-3.05, 3.47, 21.02], [-7.17, 7.55, 21.08], [-8.0, 4.85, 21.11], [-9.29, 3.7, 31.18], [-10.56, 2.6, 29.02], [-9.32, 3.67, 26.68], [-10.57, 2.56, 24.37], [-9.23, 3.7, 22.04], [-7.29, 1.61, 31.18], [-8.56, 0.51, 29.02], [-7.32, 1.57, 26.68], [-8.57, 0.57, 24.41], [-7.26, 1.55, 22.14], [-8.36, 6.5, 31.18], [-9.63, 5.4, 29.02], [-8.39, 6.46, 26.68], [-9.7, 5.35, 24.41], [-8.36, 6.5, 22.26], [-4.35, 2.31, 31.18], [-5.62, 1.21, 29.02], [-4.38, 2.27, 26.68], [-5.56, 1.19, 24.34], [-4.32, 2.32, 21.98], [-5.42, 7.2, 31.18], [-6.69, 6.1, 29.02], [-5.45, 7.16, 26.68], [-6.59, 6.1, 24.37], [-5.47, 7.16, 21.97], [-6.36, 4.4, 31.18], [-7.63, 3.3, 29.02], [-6.38, 4.37, 26.68], [-7.65, 3.39, 24.36], [-6.32, 4.42, 22.01], [-1.42, 3.0, 31.18], [-2.69, 1.9, 29.02], [-1.45, 2.97, 26.68], [-2.7, 2.04, 24.38], [-1.44, 3.01, 22.03], [-2.35, 0.21, 31.18], [-3.76, 6.79, 29.02], [-2.38, 0.17, 26.68], [-3.82, 6.8, 24.44], [-2.33, 0.24, 22.29], [-3.42, 5.1, 31.18], [-4.69, 4.0, 29.02], [-3.45, 5.07, 26.68], [-4.76, 3.93, 24.4], [-3.44, 5.11, 22.22], [-10.22, 0.91, 31.18], [-0.83, 7.49, 29.02], [-10.25, 0.87, 26.68], [-0.72, 7.48, 24.38], [-10.21, 0.95, 22.01], [-0.49, 5.8, 31.18], [-1.76, 4.7, 29.02], [-0.52, 5.76, 26.68], [-1.71, 4.75, 24.38], [-0.49, 5.79, 21.76]], "largest_force_eV_per_A": 0.036}, "notes_on_the_results": {"warnings": ["The joined cell has rearranged, moving an atom of O in LaCuO₃ by 3.3 Å, and another search could end elsewhere.", "The crystals have begun to react or mix, and the values include that. These atoms have lost at least half of their shortest bonds to their own crystal, and are bonded to the other: 7 O of LaCuO₃ (from Cu to Ti) and 2 Cu of LaCuO₃ (from O to Ti)."]}, "run_times": ["structure search with the learned potential PET-MAD and D3 (155 atoms): 582 s on 16 vCPUs (AMD EPYC).", "r²SCAN+rVV10 relaxation of a slab in our DFT code, 5 runs (55 to 155 atoms): 63 to 1,074 s each on 16 vCPUs (Intel Xeon).", "r²SCAN+rVV10 single point of a slab in our DFT code, 5 runs (55 to 155 atoms): 79 to 705 s each on 16 vCPUs (Intel Xeon)."]}